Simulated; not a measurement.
{"step": "H2* + I* → HI* + H*", "covered_by": "I*, 10 in the cell, or 7.3 a nm²", "face": "γ-TiAl(110)", "about": "Part of a network of reactions for the thermal atomic layer deposition of TiAl on itself. The slab was cut from the crystal at rev-vdW-DF2's lattice (a = 2.808, c = 4.064 Å), and is 8.4 Å thick, with its lowest 57% of atoms held and Al outermost. Its indices are those of the usual four-atom cell, whose a is √2 times that one. In rev-vdW-DF2 it had the lowest surface energy, by only 1 to 3%, of 8 endings of 5 low-index faces that aren't polar, each in its smallest cell, at chemical potentials midway between those of the film's equilibria with its two neighbouring solids. In rev-vdW-DF2's tests of this slab with Cl, CO and an adatom, a finer k-mesh than the energies' moved an energy of adsorption by up to 0.02 eV (1.3%), a wider cell (where the site was the same) by 0.02 eV (1.4%), and more held layers by 0.09 eV (6.0%), where the percentages are of those energies' mean size. The film is taken to be this form of the crystal, though it may grow in another, or be amorphous. The clean slab has no moment in rev-vdW-DF2, but r²SCAN+rVV10 has a magnetic state that is 5 meV an atom lower, which isn't used.", "method": "Plane-wave PAW DFT in our DFT code. rev-vdW-DF2 made the structures and vibrations, from starts that learned potentials proposed, and r²SCAN+rVV10, optB88-vdW and RPBE are single points on those structures. optB88-vdW is close kin to rev-vdW-DF2, so their agreement shows little. RPBE has no dispersion, so it binds large fragments too weakly, to the slab and to each other. A star marks what is adsorbed. Energies are electronic, with no zero-point energy unless they say so. PET-MAD ran with D3 dispersion. The slab is Al48Ti36, with its lowest 48 atoms held, in a cell of 1.37 nm² by 27.5 Å, with a dipole correction. Its k-mesh is 2×2 shifted for structures and 3×3 for energies, which are extrapolated from a Gaussian smearing of 0.2 eV. Each energy had a search for lower electronic states. rev-vdW-DF2's also tested for a magnet, and the other methods have spin only where it found one. In a bond or a structure the slab's atoms are marked (s) and the layer's (l), and z is from the slab's highest atom under the layer alone. Atoms count as bonded within 1.22 times the sum of their covalent radii plus 0.1 Å, and hollows of different stacking aren't told apart. Wavenumbers are with the slab held still, so by the reduced mass the stretch of a bond to one of its atoms is too low, by up to about half where that atom is much the lighter. The layer is held still too, so the stretch of a heavy atom's bond to one of its light atoms can be several times too low. The layer's copies are spectators, and whatever the equation names is added to them. Every structure has that same count, which stay whole on the slab but are arranged anew, and its energy is taken against the layer alone, as its own search arranged it, which needn't be the lowest way. What is added can squeeze the spectators into the rest of a small cell, which can cost more than on a wide face at this coverage. Only a metal atom that is added, bare or in a complex, may bond to spectators, and not if one of its ligands is their like. Any other bond to one counts as another species, and so as another step. Whether such a layer would form, or last at a process's temperature, isn't tested here. Each reactant and product is at its lowest found, in a cell of its own with the whole layer. But H2* was sought by landing the free molecule, so a lower form may lie behind a barrier. A path may pass through such a form, and the values still count from the given one.", "the_layer_alone_in_rev-vdW-DF2": {"copies_by_their_bonds": {"I to 1 Al": 4, "I to 2 Al": 4, "I to 1 Al and 2 Ti": 1, "I to 2 Al and 2 Ti": 1}, "it_rebuilds_the_face": "It moves atoms of the slab by up to about 1.8 Å."}, "search": "The learned potential PET-MAD began 36 scans and 80 guesses with the bonds half made, and refined the lowest. Another search began from a low pose of H2* that DFT had relaxed.", "known_errors": ["Against 15 barriers of small molecules on Ru, Rh, Ir and NiAl, derived from measurements (three are those of functionals that match molecular beams, one of them RPBE), the mean absolute error was 0.41 eV (46% of the mean size) in rev-vdW-DF2, 0.50 (55%) in r²SCAN+rVV10, 0.35 (39%) in optB88-vdW and 0.16 (18%) in RPBE. On average rev-vdW-DF2 put the 7 from the gas 0.56 eV (77%) too low, the 5 splittings on the surface 0.29 eV (31%) too low and the 3 recombinations 0.28 eV (22%) too high. In rev-vdW-DF2, 29 differences between them of over 0.2 eV (0.87 on average) were 58% off, and 86% had the right sign. So rev-vdW-DF2 missed our pass mark (0.2 eV and 25%, with differences under 50% off and 85% right in sign). RPBE met it. Trends between faces are barely tested. No measured case had a halogen, a precursor or a large ligand, or was on Mo or a silicide.", "That check is of clean faces. Among spectators only two values were checked, water's binding among O on Ru and CO's barrier to burning among O on Rh (with 0.44 of a layer, against the measured 0.5), and the mean absolute error was 0.18 eV (20% of the mean size) in rev-vdW-DF2, 0.33 (37%) in r²SCAN+rVV10, 0.18 (21%) in optB88-vdW and 0.27 (30%) in RPBE. These are too few for a pass.", "A lower arrangement may exist. A fragment that is no step's reactant has seldom had such a start.", "Of 161 random states and tops on covered faces, a search twice as long from another seed found one lower by over 0.1 eV for 29 (18%), by 1.12 eV at most, and only a higher one for 25. It found one for 1 of the 2 that had none.", "In 14 random cases with no spin in the narrower cells, VASP's r²SCAN+rVV10 gave the saddles' heights over their two ends within 0.008 eV of this program's on average (1.0% of their mean size), and 0.04 eV at worst."], "outcome": "Its barrier is unknown, which doesn't show that the step is slow. At the top that was found, a spectator had reacted or been pushed off, or an atom of the slab had left its site. That may mean that the layer leaves it no room or reacts with it, or only that the search failed.", "reaction_energy_eV": {"covered": {"rev-vdW-DF2": -0.25, "r²SCAN+rVV10": -0.22, "optB88-vdW": -0.47, "RPBE": -0.55, "range": "0.33 eV, 89% of their mean size (0.25 eV without RPBE)", "signs": "agree"}, "clean": {"rev-vdW-DF2": 0.65, "r²SCAN+rVV10": 0.64, "optB88-vdW": 0.7, "RPBE": 0.77}}, "doubts": ["Some of these results are doubtful; see the notes after them."], "notes_on_the_results": {"doubts": ["H2*, with the layer, moves an atom of the slab by about 2.17 Å, so it doesn't simply lie on the face as that was cut.", "In rev-vdW-DF2 1 of 7 starts of H2* didn't stay as they were. The lowest of those moved an atom of the surface by 2.4 Å, 0.33 eV below the given state, which may be short-lived.", "I*, with the layer, moves an atom of the slab by about 2.23 Å, so it doesn't simply lie on the face as that was cut.", "H*, with the layer, moves an atom of the slab by about 2.08 Å, so it doesn't simply lie on the face as that was cut.", "In rev-vdW-DF2 3 of 5 starts of H* didn't stay as they were. The lowest of those moved an atom of the surface by 2.4 Å, 0.07 eV below the given state, which may be short-lived.", "HI*, with the layer, moves an atom of the slab by about 2.3 Å, so it doesn't simply lie on the face as that was cut."]}, "run_times": ["a search for a fragment's layers with the learned potential PET-MAD (98 atoms): 3,513 s on 16 vCPUs (AMD EPYC).", "anneals by molecular dynamics, and relaxations with a learned potential, and not DFT (94 atoms): 126 s on one shared H100.", "relaxations with a learned potential, and not DFT (94 atoms): 2 s on one shared H100.", "rev-vdW-DF2 relaxation of a slab in our DFT code, 4 runs (94 atoms): 167 to 272 s each on 16 vCPUs (AMD EPYC).", "rev-vdW-DF2 single point on a slab in our DFT code, with a search for lower electronic states, 3 runs (94 to 97 atoms): 52 to 853 s each on 16 vCPUs (AMD EPYC, Intel Xeon).", "a search for a fragment's poses with the learned potential PET-MAD (86 atoms): 153 s on 16 vCPUs (Intel Xeon).", "a search for a step's saddles with the learned potential PET-MAD, 3 runs (87 to 97 atoms): 1,271 to 4,368 s each on 16 vCPUs (AMD EPYC, Intel Xeon).", "a search for a fragment's poses among spectators with the learned potential PET-MAD (96 atoms): 1,103 s on 16 vCPUs (Intel Xeon).", "rev-vdW-DF2 search for a saddle and its ends in our DFT code, with the learned potential PET-MAD choosing the steps, 2 runs (97 atoms): 4,620 to 4,944 s each on 16 vCPUs (AMD EPYC, Intel Xeon).", "r²SCAN+rVV10 single point on a slab in our DFT code, with a search for lower electronic states, 2 runs (94 to 97 atoms): 165 to 353 s each on 16 vCPUs (AMD EPYC, Intel Xeon).", "optB88-vdW single point on a slab in our DFT code, with a search for lower electronic states, 2 runs (94 to 97 atoms): 85 to 134 s each on 16 vCPUs (AMD EPYC, Intel Xeon).", "RPBE single point on a slab in our DFT code, with a search for lower electronic states, 2 runs (94 to 97 atoms): 60 to 75 s each on 16 vCPUs (AMD EPYC, Intel Xeon).", "rev-vdW-DF2 relaxation of a held top in our DFT code, with the learned potential PET-MAD choosing the steps, 2 runs (97 atoms): 101 to 504 s each on 16 vCPUs (AMD EPYC, Intel Xeon).", "rev-vdW-DF2 force constants of an adsorbate by finite differences in our DFT code (97 atoms): 683 s on 16 vCPUs (Intel Xeon)."]}